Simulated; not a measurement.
{"reaction": "[Au(C₂H₃N₃)(H₂O)]⁺ + C₂H₃N₃ ⇌ [Au(C₂H₃N₃)₂]⁺ + H₂O", "what": "Binding of C₂H₃N₃, to give Au(I) with 2 × 1,2,4-triazole, at a net charge of +1", "ligand": {"name": "1,2,4-triazole", "as_a_neutral_molecule": "C₂H₃N₃", "SMILES_without_its_movable_protons,_and_with_its_donors_numbered": "c1[n:3]c[n-:1][n:2]1"}, "about": "An equilibrium in water at 25 °C and infinite dilution, of the sort that decides what wet etches, cleans and polishes dissolve and keep in solution. A complex here has one central atom, and is given in its lowest form found, with whatever number of bound waters that has. Ions and ligands are crossed to fill series, so many of these species would really precipitate, polymerise or react further, or form too slowly to be seen, and none of that is considered.", "series": ["Binding of C₂H₃N₃, to give M(I) with 2 × 1,2,4-triazole, at a net charge of +1", "Binding of L, with a charge of 0, to give Au(I) with 2 × L, at a net charge of +1", "Binding of C₂H₃N₃, to give Au(I) with n × 1,2,4-triazole, at a net charge of +1"], "method": {"solvent": "There are two models of the water, both inside a continuum. The fuller one gives each solute 12 explicit outer waters, beyond any that are bound to its centre. The other has no outer waters. The continuum has no hydrogen bonds, and hydrates small or highly charged ions too weakly, so without outer waters a reaction that neutralises charge is often too favourable by many powers of ten.", "structures": "The learned potential OrbMol-v2, with a cheap continuum and corrections from DFT, searched the number of bound waters, the donors, the protons' places, the shape and the conformation. The lowest forms were then relaxed in B3LYP-D4 by PySCF, in C-PCM water with SMD's radii, with def2-SVP on H to F, def2-TZVP on heavier atoms (less the main groups' f functions), and diffuse functions on N, chalcogens and halogens. They were ranked by their free energy in ωB97M-V, the main method, less 8 kJ/mol for each bound water, which is our estimate of its gain from outer waters. The lowest was given outer waters, as were any close second and any likely form with one or two more bound waters, which may last only among outer ones. The lowest of those was then taken, by that method and the potential's vibrations, or by DFT's own where those were in doubt. It's used in every method. The model with no outer waters uses the form from which that cluster was begun, which needn't be its own lowest. Except under its clusters, a species is described below as it is with no outer waters.", "outer_waters": "The learned potential searched about 250 arrangements of the outer waters on that form, and B3LYP-D4 relaxed the whole of the likeliest cluster in which the solute keeps its protons and ligands. Its vibrations are from one-sided differences of DFT's forces, less the potential's estimate of their anharmonic error. A solute X has the chemical potential of X(H₂O)₁₂, less that of (H₂O)₁₂ at a twelfth of the liquid's concentration. One minimum so stands for the liquid's many arrangements. Bound waters may come off as it relaxes, which leaves more than 12 outer ones, and those further ones are subtracted at water's own chemical potential. The solute's conformation isn't searched again among the waters, so it may keep an inner hydrogen bond that they would really open. A free ligand, or an ion with only water's ligands, usually has the mean of two or three independent searches. Any CCSD(T) value with outer waters is ωB97M-V's, plus what CCSD(T) changes in the reaction without them, in which each proton is for this counted as H₃O⁺ less H₂O. There is none if a species has another form among the waters.", "free_energies": "All methods share the terms for nuclear motion: a rigid rotor with B3LYP-D4's unscaled harmonic vibrations, from differences of its forces, with Grimme's free-rotor entropy for modes under about 100 cm⁻¹. Small imaginary wavenumbers, which waters' nearly free turns often give, count as real. The terms include the spin's multiplicity and the symmetry number, which for a complex and its clusters is that of its donors on the nearest ideal polyhedron, halved if it's chiral and its ligand isn't. A linear complex has the whole molecule's, if that is larger. Other forms, conformers and orbital degeneracy aren't counted. Solutes are at 1 mol/L, and water is the pure liquid.", "energies": "Final energies are single points by PySCF, in the def2-TZVPD basis with density fitting, in SMD's continuum of water at 25 °C, with SMD18's radii for Br and I and at least 2 Å for each metal. Elements past Kr have def2's scalar-relativistic core potentials, and there is no other relativity, no spin–orbit coupling and no counterpoise correction. The second continuum is C-PCM, with 1.2 times the van der Waals radii (1.32 Å for H, and at least 2.4 Å for metals) and no surface tensions. The values in a vacuum are on the same structures. There most ions with two or more negative charges don't bind their last electrons, which only the basis holds in. CCSD(T) is a composite estimate of its basis limit in a vacuum, with ωB97M-V's solvation energy added: Hartree–Fock in quadruple zeta, MP2's correlation extrapolated from triple and quadruple zeta (both by PySCF), and Psi4's DLPNO-CCSD(T) less its local MP2 in triple zeta, with its normal cut-offs, but for a tight one on pairs and looser ones on triples. The bases are jun-cc-pV(n+d)Z for H, B to F and Al to Cl, cc-pwCVnZ for the d block, and aug-cc-pwCVnZ less its highest diffuse shell for the heavier p block, with core potentials from Cu on. The d block's outer cores and the heavier p block's d shells are correlated, and other cores are frozen. On 14 small reactions of ours, the local approximation was 0.014 eV (0.6% of their mean size) from canonical CCSD(T) on average, and at most 0.04 eV (3%), and bound every complex a little too weakly.", "water": "With outer waters, a water molecule's chemical potential is the step from (H₂O)₁₂ to (H₂O)₁₃, by the means of about 16 searches of each. Without them, it's that of one molecule in the continuum, at 55.34 mol/L.", "properties": "Charges, spins and Wiberg's bond orders are of ωB97M-V's orbitals in SMD, in intrinsic atomic orbitals that are built on the free atoms' Hartree–Fock orbitals. The frontier levels are that calculation's too, where the lowest empty one is often a diffuse state, and the dipole is about the centre of mass.", "tests": "Of 464 species that were searched again with twice the starts, 13 came out over 14 kJ/mol lower with outer waters, which is 2.5 powers of ten in a constant, and 13 as much higher. The largest fall was 25 kJ/mol. Of 925 searches of outer waters on ions that had several, 1 ended over 25 kJ/mol above their middle one, or the lower of two. Such a stray is left out, but wouldn't be noticed in a complex with a ligand, which nearly always has only one. In 189 reactions with no outer waters, ωB97M-V/def2-QZVPPD was 2.9 kJ/mol from the main method on average (4.2% of their free energies' mean size). In 189 reactions with no outer waters, ωB97M-V by Psi4 was 0.9 kJ/mol from the main method on average (1.3% of their free energies' mean size).", "runs": "The runs below include those on rival forms, whose warnings needn't apply to the forms that are used."}, "results": [{"model": "with 12 outer waters", "equation": "[Au(C₂H₃N₃)(H₂O)]⁺ + C₂H₃N₃ ⇌ [Au(C₂H₃N₃)₂]⁺ + H₂O", "known_error": "Against 553 binding constants that were measured, or follow from measured constants, ωB97M-V's values with 12 outer waters were 2.5 powers of ten off on average (50% of their mean size), with a mean error of +1.8. The other methods' average misses were: PBE0-D3(BJ) 3.3, r²SCAN-D4 2.9, CCSD(T) 2.5 (on 131). Between like-charged cases that differ only in the ion or the ligand, the 2741 changes were off by 67% of their measured mean size, and 92% of the 1754 of a power of ten or more had the right sign. Within one oxidation state, the 2708 changes were off by 67% of their measured mean size, and 92% of the 1736 of a power of ten or more had the right sign. The check of ωB97M-V, whose marks were 2 powers of ten, 50% and 85%, was missed. For the 270 with a ligand that we class, like this one, as binding by one donor, the mean error was +0.3, with a standard deviation of 1.9. For the 8 with this case's charges, the mean error was +0.3, with a standard deviation of 1.5. Too few have this ion or this ligand to give an error for those.", "scatter": "Independent searches of one solute's outer waters scatter by about 6 kJ/mol, which here is a standard deviation of about 1.5 in the value.", "log₁₀ K of binding": {"ωB97M-V": 6.9, "PBE0-D3(BJ)": 7.5, "r²SCAN-D4": 6.7, "CCSD(T)": 8.2}, "agreement": "The 4 methods agree in sign, and span 1.5, or 22% of ωB97M-V's value. They share the structures and the model of the water, whose errors aren't in that spread."}, {"model": "with no outer waters", "equation": "[Au(C₂H₃N₃)(H₂O)]⁺ + C₂H₃N₃ ⇌ [Au(C₂H₃N₃)₂]⁺ + H₂O", "known_error": "Against 553 binding constants that were measured, or follow from measured constants, ωB97M-V's values with no outer waters were 9.3 powers of ten off on average (185% of their mean size), with a mean error of +9.3. The other methods' average misses were: PBE0-D3(BJ) 10.0, r²SCAN-D4 10.1, LC-ωPBE-D3(BJ) 10.4, CCSD(T) 9.1 (on 188). Between like-charged cases that differ only in the ion or the ligand, the 2741 changes were off by 121% of their measured mean size, and 93% of the 1754 of a power of ten or more had the right sign. Within one oxidation state, the 2708 changes were off by 120% of their measured mean size, and 93% of the 1736 of a power of ten or more had the right sign. The check of ωB97M-V, whose marks were 2 powers of ten, 50% and 85%, was missed. For the 270 with a ligand that we class, like this one, as binding by one donor, the mean error was +6.9, with a standard deviation of 5.1. For the 8 with this case's charges, the mean error was +3.2, with a standard deviation of 1.3. Too few have this ion or this ligand to give an error for those.", "log₁₀ K of binding": {"ωB97M-V": 8.0, "PBE0-D3(BJ)": 9.2, "r²SCAN-D4": 8.7, "LC-ωPBE-D3(BJ)": 9.4, "CCSD(T)": 9.3}, "agreement": "The 5 methods agree in sign, and span 1.4, or 18% of ωB97M-V's value. They share the structures and the model of the water, whose errors aren't in that spread.", "in_another_continuum": {"ωB97M-V in C-PCM": 9.9}}], "free_energy's_parts_kJ_per_mol": {"ωB97M-V energy in a vacuum": -109.7, "ωB97M-V SMD solvation": 44.1, "B3LYP-D4 nuclear motion, with spin and symmetry": 20.0, "total with no outer waters": -45.6, "ωB97M-V change to the model with outer waters": 6.3, "total with 12 outer waters": -39.4}, "species": [{"species": "[Au(C₂H₃N₃)(H₂O)]⁺", "spin": "singlet", "coordination_number": 2, "shape": "linear", "opposite_each_other": ["H₂O and ring N (like atom 3) of C₂H₃N₃"], "bonds_to_the_centre": [{"donor": "ring N (like atom 3) of C₂H₃N₃", "B3LYP-D4_lengths_Å": [2.012], "ωB97M-V_bond_orders": [0.45]}, {"donor": "H₂O", "B3LYP-D4_lengths_Å": [2.084], "ωB97M-V_bond_orders": [0.28]}], "ωB97M-V_charges_e": {"Au": 0.55, "C₂H₃N₃": 0.27, "H₂O": 0.18}, "the_ligands'_movable_protons_are_on": {"ring N (like atom 1)": 1}, "most_positive_proton": {"on": "O", "ωB97M-V_charge_e": 0.454, "B3LYP-D4_bond_length_Å": 0.975}, "ωB97M-V_levels_eV": {"highest filled": -10.183, "lowest empty": 0.635}, "ωB97M-V_dipole_D": 5.3, "ωB97M-V_SMD_solvation_energy_kJ_per_mol": -269.9, "CCSD_T1_diagnostic": 0.0136, "B3LYP-D4_zero_point_energy_kJ_per_mol": 229.2, "symmetry_number": 1, "searched": {"relaxations by the learned potential": 176, "constitutions ranked by DFT": 13, "forms that DFT began to relax": 9}, "other_forms": [{"form": "[Au(C₂H₃N₃)(H₂O)]⁺", "spin": "singlet", "shape": "linear", "donors": {"ring N (like atom 1) of C₂H₃N₃": 1, "H₂O": 1}, "the_ligands'_movable_protons_are_on": {"ring N (like atom 3)": 1}, "free_energy_above_it_with_no_outer_waters_kJ_per_mol": {"ωB97M-V": 3.0, "PBE0-D3(BJ)": 3.3, "r²SCAN-D4": 1.7, "LC-ωPBE-D3(BJ)": 3.8}}], "forms_compared_with_outer_waters": {"about": "Each is from its own search, and as DFT left it. Their free energies are by ωB97M-V and the learned potential's vibrations, and are unsure by about 10 kJ/mol. ", "forms": [{"form": "[Au(C₂H₃N₃)(H₂O)]⁺", "spin": "singlet", "shape": "linear", "donors": {"ring N (like atom 3) of C₂H₃N₃": 1, "H₂O": 1}, "the_ligands'_movable_protons_are_on": {"ring N (like atom 1)": 1}, "free_energy_kJ_per_mol": 0}, {"form": "[Au(C₂H₃N₃)(H₂O)]⁺", "spin": "singlet", "shape": "linear", "donors": {"ring N (like atom 1) of C₂H₃N₃": 1, "H₂O": 1}, "the_ligands'_movable_protons_are_on": {"ring N (like atom 3)": 1}, "free_energy_kJ_per_mol": 4}]}, "its_clusters_with_outer_waters": [{"hydrogen_bonds_given_to_the_outer_waters": 3, "hydrogen_bonds_taken_from_them": 1, "ωB97M-V_charge_on_them_e": 0.24, "B3LYP-D4_bonds_to_the_centre_Å": {"ring N (like atom 3) of C₂H₃N₃": [2.015], "H₂O": [2.056]}, "ωB97M-V_chemical_potential_less_that_with_no_outer_waters_kJ_per_mol": 2.5}]}, {"species": "C₂H₃N₃", "spin": "singlet", "the_ligands'_movable_protons_are_on": {"ring N (like atom 1)": 1}, "most_positive_proton": {"on": "N", "ωB97M-V_charge_e": 0.378, "B3LYP-D4_bond_length_Å": 1.02}, "ωB97M-V_most_negative_donor's_charge_e": -0.51, "ωB97M-V_levels_eV": {"highest filled": -10.079, "lowest empty": 1.347}, "ωB97M-V_dipole_D": 4.02, "ωB97M-V_SMD_solvation_energy_kJ_per_mol": -46.5, "CCSD_T1_diagnostic": 0.0138, "B3LYP-D4_zero_point_energy_kJ_per_mol": 157.5, "symmetry_number": 1, "searched": {"relaxations by the learned potential": 132, "constitutions ranked by DFT": 2, "forms that DFT began to relax": 2}, "its_clusters_with_outer_waters": [{"hydrogen_bonds_given_to_the_outer_waters": 1, "hydrogen_bonds_taken_from_them": 3, "ωB97M-V_charge_on_them_e": -0.1, "ωB97M-V_chemical_potential_less_that_with_no_outer_waters_kJ_per_mol": 20.5}, {"hydrogen_bonds_given_to_the_outer_waters": 1, "hydrogen_bonds_taken_from_them": 3, "ωB97M-V_charge_on_them_e": -0.1, "ωB97M-V_chemical_potential_less_that_with_no_outer_waters_kJ_per_mol": 21.4}, {"hydrogen_bonds_given_to_the_outer_waters": 1, "hydrogen_bonds_taken_from_them": 2, "ωB97M-V_charge_on_them_e": -0.1, "ωB97M-V_chemical_potential_less_that_with_no_outer_waters_kJ_per_mol": 20.8}]}, {"species": "[Au(C₂H₃N₃)₂]⁺", "spin": "singlet", "coordination_number": 2, "shape": "linear", "bonds_to_the_centre": [{"donor": "ring N (like atom 3) of C₂H₃N₃", "B3LYP-D4_lengths_Å": [2.032, 2.032], "ωB97M-V_bond_orders": [0.39, 0.39]}], "ωB97M-V_charges_e": {"Au": 0.51, "C₂H₃N₃, on average": 0.25}, "the_ligands'_movable_protons_are_on": {"ring N (like atom 1)": 2}, "most_positive_proton": {"on": "N", "ωB97M-V_charge_e": 0.394, "B3LYP-D4_bond_length_Å": 1.021}, "ωB97M-V_levels_eV": {"highest filled": -10.103, "lowest empty": 1.041}, "ωB97M-V_dipole_D": 4.61, "ωB97M-V_SMD_solvation_energy_kJ_per_mol": -241.5, "CCSD_T1_diagnostic": 0.0138, "B3LYP-D4_zero_point_energy_kJ_per_mol": 326.9, "symmetry_number": 2, "searched": {"relaxations by the learned potential": 264, "constitutions ranked by DFT": 15, "forms that DFT began to relax": 9}, "other_forms": [{"form": "[Au(C₂H₃N₃)₂]⁺", "spin": "singlet", "shape": "linear", "donors": {"ring N (like atom 1) of C₂H₃N₃": 1, "ring N (like atom 3) of C₂H₃N₃": 1}, "the_ligands'_movable_protons_are_on": {"ring N (like atom 3)": 1, "ring N (like atom 1)": 1}, "free_energy_above_it_with_no_outer_waters_kJ_per_mol": {"ωB97M-V": 2.3, "PBE0-D3(BJ)": 2.8, "r²SCAN-D4": 1.3, "LC-ωPBE-D3(BJ)": 3.1}}, {"form": "[Au(C₂H₃N₃)₂]⁺", "spin": "singlet", "shape": "linear", "donors": {"ring N (like atom 1) of C₂H₃N₃": 2}, "the_ligands'_movable_protons_are_on": {"ring N (like atom 3)": 2}, "free_energy_above_it_with_no_outer_waters_kJ_per_mol": {"ωB97M-V": 6.6, "PBE0-D3(BJ)": 7.5, "r²SCAN-D4": 4.6, "LC-ωPBE-D3(BJ)": 8.2}}], "B3LYP-D4_harmonic_wavenumbers_cm⁻¹": "11i 43 44 159 162 234 251 253 285 647 648 666 668 698 706 897 900 904 906 981 981 1033 1034 1080 1081 1168 1168 1199 1200 1295 1296 1331 1332 1431 1432 1528 1528 1580 1582 3285 3285 3294 3295 3576 3576", "B3LYP-D4_atoms_Å": "Au 0.000 0.000 0.000; C 0.013 3.041 -0.390; N -0.158 1.796 -0.937; C -0.454 2.021 -2.222; N -0.455 3.338 -2.411; N -0.162 4.000 -1.271; H 0.266 3.211 0.655; H -0.661 1.278 -2.989; C 1.261 -2.508 1.160; N 0.153 -1.790 0.949; C -0.857 -2.519 1.523; N -0.419 -3.634 2.065; N 0.910 -3.605 1.826; H 2.274 -2.260 0.852; H -1.899 -2.208 1.526; H -0.644 3.840 -3.280; H 1.519 -4.362 2.141", "forms_compared_with_outer_waters": {"about": "Each is from its own search, and as DFT left it. Their free energies are by ωB97M-V and B3LYP-D4's vibrations, since the learned potential's were in doubt here.", "forms": [{"form": "[Au(C₂H₃N₃)₂]⁺", "spin": "singlet", "shape": "linear", "donors": {"ring N (like atom 3) of C₂H₃N₃": 2}, "the_ligands'_movable_protons_are_on": {"ring N (like atom 1)": 2}, "free_energy_kJ_per_mol": 0}, {"form": "[Au(C₂H₃N₃)₂]⁺", "spin": "singlet", "shape": "linear", "donors": {"ring N (like atom 1) of C₂H₃N₃": 1, "ring N (like atom 3) of C₂H₃N₃": 1}, "the_ligands'_movable_protons_are_on": {"ring N (like atom 3)": 1, "ring N (like atom 1)": 1}, "free_energy_kJ_per_mol": 0}]}, "its_clusters_with_outer_waters": [{"hydrogen_bonds_given_to_the_outer_waters": 2, "hydrogen_bonds_taken_from_them": 2, "ωB97M-V_charge_on_them_e": 0.07, "B3LYP-D4_bonds_to_the_centre_Å": {"ring N (like atom 3) of C₂H₃N₃": [2.03, 2.031]}, "ωB97M-V_chemical_potential_less_that_with_no_outer_waters_kJ_per_mol": 20.6}], "the_first_cluster's_B3LYP-D4_atoms_Å": "Au 0.000 0.000 0.000; C 0.090 3.055 -0.161; N 0.010 1.859 -0.816; C -0.059 2.184 -2.117; N -0.022 3.505 -2.222; N 0.072 4.070 -0.998; H 0.160 3.154 0.920; H -0.133 1.493 -2.954; C 1.039 -2.574 1.242; N -0.015 -1.856 0.823; C -1.100 -2.647 1.078; N -0.752 -3.792 1.623; N 0.594 -3.729 1.719; H 2.084 -2.275 1.204; H -2.127 -2.362 0.856; H -0.053 4.116 -3.100; H 1.148 -4.533 2.135; O -6.052 -6.314 2.632; H -5.415 -6.564 1.916; H -6.633 -5.649 2.232; O -4.067 -7.028 0.863; H -3.320 -6.660 1.401; H -4.064 -6.515 0.041; O -0.080 -7.269 3.882; H -0.185 -7.064 4.839; H -0.869 -6.866 3.444; O 1.442 7.230 -3.402; H 1.107 7.160 -2.476; H 2.390 7.034 -3.344; O 1.920 -5.797 2.849; H 1.212 -6.379 3.244; H 2.385 -6.355 2.207; O 0.209 6.854 -0.967; H 0.176 5.867 -0.870; H 0.553 7.199 -0.129; O -0.310 -6.694 6.611; H -0.440 -5.746 6.774; H -1.090 -7.115 7.005; O -2.602 6.262 -4.189; H -3.287 5.601 -4.003; H -2.518 6.788 -3.354; O -4.158 -5.336 4.376; H -4.270 -4.381 4.500; H -4.914 -5.611 3.799; O -2.199 7.765 -1.935; H -2.876 7.653 -1.250; H -1.359 7.452 -1.521; O -2.181 -6.035 2.586; H -2.827 -5.712 3.262; H -1.725 -5.229 2.242; O -0.097 5.130 -4.347; H 0.494 5.878 -4.091; H -1.008 5.517 -4.340"}], "run_times": ["a search by a learned potential (OrbMol-v2, with a cheap continuum), with single points and forces by B3LYP-D4 in C-PCM water in PySCF (15 atoms): 231 s on 8 vCPUs (AMD EPYC).", "relaxation of the likeliest forms by B3LYP-D4 in C-PCM water, in PySCF, 2 runs (15 to 20 atoms): 354 to 396 s each on 8 vCPUs (AMD EPYC, Intel Xeon).", "a search by a learned potential (OrbMol-v2, with a cheap continuum), with single points by B3LYP-D4 in C-PCM water in PySCF, 2 runs (3 to 8 atoms): 18 to 58 s each on 8 vCPUs (AMD EPYC).", "relaxation of the likeliest forms by B3LYP-D4 in C-PCM water, in PySCF, 2 runs (3 to 8 atoms): 17 to 44 s each on 4 vCPUs (AMD EPYC).", "vibrations by B3LYP-D4 in C-PCM water, in PySCF, 4 runs (3 to 12 atoms): 5 to 505 s each on 4 vCPUs (AMD EPYC, Intel Xeon).", "def2-TZVPD single points in PySCF, in four functionals in SMD water, and in ωB97M-V also in C-PCM and a vacuum, 8 runs (3 to 17 atoms): 11 to 673 s each on 4 vCPUs (AMD EPYC, Intel Xeon).", "a search for forms with more bound waters by a learned potential (OrbMol-v2, with a cheap continuum), with single points by B3LYP-D4 in C-PCM water in PySCF, 2 runs (15 to 20 atoms): 34 to 54 s each on 8 vCPUs (AMD EPYC, Intel Xeon).", "a search of outer waters by a learned potential (OrbMol-v2, with a cheap continuum), 7 runs (44 to 53 atoms): 625 to 1,218 s each on 32 vCPUs (AMD EPYC, Intel Xeon).", "relaxation with outer waters by B3LYP-D4 in C-PCM water, in PySCF, 7 runs (44 to 53 atoms): 395 to 1,281 s each on 16 vCPUs (AMD EPYC).", "def2-TZVPD single points in PySCF, in three functionals in SMD water, 5 runs (44 to 48 atoms): 509 to 1,034 s each on 16 vCPUs (AMD EPYC, Intel Xeon).", "vibrations with outer waters by B3LYP-D4 in C-PCM water, in PySCF, 9 runs (44 to 53 atoms): 1,163 to 2,100 s each on 32 vCPUs (AMD EPYC, Intel Xeon).", "a search by a learned potential (OrbMol-v2, with a cheap continuum), with single points and forces by B3LYP-D4 in C-PCM water in PySCF (20 atoms): 336 s on 16 vCPUs (Intel Xeon).", "vibrations by B3LYP-D4 in C-PCM water, in PySCF, 3 runs (17 atoms): 259 to 346 s each on 16 vCPUs (AMD EPYC, Intel Xeon).", "def2-TZVPD single points in PySCF, in three functionals in SMD water, 2 runs (53 atoms): 758 to 793 s each on 32 vCPUs (Intel Xeon)."]}